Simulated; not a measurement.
{"formula": "NaN3", "space_group": "R-3m", "property": "lattice thermal conductivity", "of": {"temperature_K": 300}, "method": {"name": "harmonic phonons by finite displacements in r²SCAN", "program": "Our DFT code for the forces and phonopy 4.13 for the interpolation, with our own scripts for the force constants and sums", "known_error": "In our tests of r²SCAN, 11 of 136 crystals with a measured structure had an imaginary mode, and in 7 crystals whose lowest mode was at 20i to 73i cm⁻¹, VASP's lay within 9 cm⁻¹ of it."}, "notes": ["Wavevectors q are in the reciprocal axes of the conventional cell.", "The remaining notes are on the crystal's structure and ground state.", "r²SCAN makes azides too stable beside N₂. So an azide can seem stable though the real one would release energy by giving off N₂.", "The gap in r²SCAN is typically 20 to 30% too narrow, by our tests."], "caution": "Some of these results are doubtful; see the notes after them.", "structure": {"cell": {"a": 3.61, "c": 15.253}, "sites": [["Na", "3a", 0, 0, 0], ["N", "3b", 0, 0, 0.5], ["N", "6c", 0, 0, 0.4231]], "relaxed_in": "r²SCAN", "starting_structure": "a calculated one from the Materials Project"}, "values": {"conductivity_W_per_m_K": null}, "ground_state": {"method": "r²SCAN", "program": "our DFT code", "energy_above_hull_meV_per_atom": 0, "magnetic_order": "none"}, "notes_on_the_results": {"notes": ["No conductivity was calculated, since the Boltzmann equation needs every phonon to be real.", "There are imaginary modes at 1 of the 20 wavevectors that were calculated. The lowest calculated mode is 38i cm⁻¹ at q = (0, 0, 3/2). It has 64% of its kinetic energy on N and 36% on Na, and moves the atoms mostly perpendicular to c. N moves furthest. So the crystal would distort at 0 K, unless zero-point motion prevents it. Heat can make such a structure stable, which harmonic phonons can't show.", "The remaining notes are on the crystal's structure and ground state.", "The crystal's relaxation began in space group R3m with 4 atoms in the primitive cell, and ended within 0.03 Å of the higher symmetry of space group R-3m."]}, "run_times": {"this_property": ["Our DFT code, r²SCAN single point, 34 runs: from 5 s (4 atoms, 256 k-points) to 17 s (16 atoms, 64 k-points) on 4 vCPUs (AMD EPYC), summing to 6.6 min.", "Our DFT code, r²SCAN single point, 54 runs (32 atoms, 32 k-points): 8 to 13 s each on 16 vCPUs (AMD EPYC), summing to 9.4 min.", "Our DFT code, r²SCAN DFPT permittivity and Born charges with their ground state (4 atoms, 196 k-points, further k-points of its own for the field's response): 8 s on 4 vCPUs (AMD EPYC).", "phonopy, phonon spectrum and thermal properties from given force constants (4 atoms): 2 s on 4 vCPUs (Intel Xeon).", "phonopy, phonon density of states from given force constants (4 atoms): 2 s on 4 vCPUs (Intel Xeon).", "Together these used 3.0 vCPU-hours."]}}